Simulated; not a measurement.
{"formula": "NaPbTi2O6", "space_group": "C2/c", "property": "relaxed structure and formation energy", "method": {"name": "r²SCAN", "program": "dft", "known_error": "On oxides and halides in our tests, it missed measured formation enthalpies by 0.07 eV per atom and volumes by 1% on average. Its competing phases and elements may have used any of our builds. Put on one zero, their energies agreed within 0.13 meV per atom in nine of ten, but about one magnetic run in fifty ended in another state."}, "notes": ["A learned potential took the relaxation's first steps, and DFT finished it. No distortion of lower symmetry was looked for, except any that an order of spins or orbitals brings, so the crystal may be unstable against one.", "The values with spin–orbit coupling rest on a further run, with no atom moved. All the others leave it out. In our tests on four compounds of Pb, formation energies lay 0.12 eV per atom below measured enthalpies on average without the coupling, and 0.03 below with it.", "The hull is built from a list of measured and predicted phases of these elements, in the same method. Most of those were relaxed by a learned potential and then loosely by DFT, which in a few left the potential's cell as it was.", "In our tests the cohesive energies of 22 transition metals missed by 0.4 eV per atom on average, and a compound carries its elements' errors in proportion.", "Without spin–orbit coupling, which lowers free atoms of Tl, Pb, Bi and Po, the cohesive energy is too high.", "A label such as O1 counts that element's sites, in the structure's order.", "The formation energy is relative to bcc Na, fcc Pb, ω-Ti (lower in r²SCAN than its usual form) and O₂ molecules.", "Our list of phases has no other structure of this formula, so none was compared."], "caution": "Some of these results are doubtful; see the notes after them.", "values": {"formation_energy_eV_per_atom": -2.484, "energy_above_hull_meV_per_atom": 114, "cohesive_energy_eV_per_atom": 5.52, "band_gap_eV": 0.0, "states_at_fermi_level_per_eV_per_atom": 0.16, "unenhanced_sommerfeld_coefficient_mJ_per_K2_per_mol_of_atoms": 0.38, "density_g_per_cm3": 4.67, "volume_Å3_per_atom": 15.02, "magnetic_order": "none", "formation_energy_with_spin_orbit_eV_per_atom": -2.454, "band_gap_with_spin_orbit_eV": 0.0, "states_at_fermi_level_with_spin_orbit_per_eV_per_atom": 0.16, "dimensions_of_bonding": 3, "is_polar": false, "nearest_neighbours_Å": {"Ti–O": 1.76, "Pb–O": 2.26, "Na–O": 2.4}, "neighbours": {"Na": "6 O (2 at 2.40, 2 at 2.44 and 2 at 2.85 Å)", "Pb": "6 O (2 at 2.26, 2 at 2.34 and 2 at 2.39 Å) [PbO₆ octahedron, angles 78 to 100°]", "Ti": "4 O (1 at 1.76, 2 at 1.84 and 1 at 1.85 Å) [TiO₄ tetrahedron, angles 106 to 116°]", "O1": "1 Ti at 1.85 Å, 2 Pb at 2.34 and 2.39 Å and 1 Na at 2.44 Å", "O2": "1 Ti at 1.76 Å, 1 Pb at 2.26 Å and 1 Na at 2.40 Å", "O3": "2 Ti at 1.84 Å (145° apart) and 1 Na at 2.85 Å"}, "shortest_distances_of_other_pairs_Å": {"Na–Ti": 3.27, "Ti–Ti": 3.51, "Na–Pb": 3.53, "Pb–Ti": 3.65, "Pb–Pb": 3.68}, "lowest_mixture_of_other_formulas": [{"formula": "Na4Ti5O12", "space_group": "P-3", "share_of_atoms": 0.525, "formation_energy_eV_per_atom": -2.984, "structure_is_from": "the Materials Project"}, {"formula": "PbTiO3", "space_group": "P4mm", "share_of_atoms": 0.188, "formation_energy_eV_per_atom": -2.544, "structure_is_from": "the Materials Project"}, {"formula": "PbO2", "space_group": "P4_2/mnm", "share_of_atoms": 0.15, "formation_energy_eV_per_atom": -0.964, "structure_is_from": "the Materials Project"}, {"formula": "PbTi3O7", "space_group": "P2_1/m", "share_of_atoms": 0.138, "formation_energy_eV_per_atom": -2.979, "structure_is_from": "the Materials Project"}], "energy_above_that_mixture_meV_per_atom": 114}, "structure": {"cell": {"a": 10.534, "b": 9.859, "c": 6.214, "beta": 111.44}, "sites": [["Na", "4e", 0, 0.2309, 0.25], ["Pb", "4e", 0, 0.5996, 0.25], ["Ti", "8f", 0.1931, 0.0828, 0.7286], ["O", "8f", 0.1186, 0.4182, 0.1487], ["O", "8f", 0.1332, 0.2496, 0.656], ["O", "8f", 0.1379, 0.0123, 0.9551]], "relaxed_in": "r²SCAN", "before_relaxation": {"source": "a calculated one from the Alexandria database", "space_group": "C2/c", "cell": {"a": 10.816, "b": 9.986, "c": 6.279, "beta": 111.71}, "sites": [["Na", "4e", 0, 0.2292, 0.25], ["Pb", "4e", 0, 0.5996, 0.25], ["Ti", "8f", 0.1961, 0.083, 0.7276], ["O", "8f", 0.1183, 0.4163, 0.15], ["O", "8f", 0.1328, 0.2482, 0.6635], ["O", "8f", 0.1426, 0.0038, 0.9474]]}}, "notes_on_the_results": {"notes": ["The states at the Fermi level are averaged over about 0.1 eV. Its bands overlap so little that this average may be what gives it most of them, so they and the Sommerfeld coefficient are only rough.", "Through its 6 O, Na shares edges with 3 Pb and 2 Ti, and corners with 4 Ti. Through its 6 O, Pb shares edges with 3 Na and 2 Pb, and corners with 6 Ti. Through its 4 O, Ti shares an edge with 1 Na, and corners with 2 Na, 3 Pb and 2 Ti (Ti–O–Ti 145°).", "No lower state came from starting with parallel or opposed spins.", "Any gap is under 0.05 eV, as the valence and conduction bands touch or nearly do.", "With spin–orbit coupling it has no gap, as the valence and conduction bands touch. Without it there is none, as they touch.", "Its bands, in r²SCAN, touch or overlap only slightly, and that functional can close a real gap."]}, "run_times": {"relaxation_and_ground_state": ["The learned potential PET-MAD, first guess at the structure, which DFT may not use (20 atoms): 11 s on 4 vCPUs (Intel Xeon).", "r²SCAN single point, 3 runs (20 atoms): from 14 s (60 k-points, light settings) to 48 s (36 k-points, spin-polarised) on 4 vCPUs (Intel Xeon), summing to 77 s.", "r²SCAN single point, 14 runs: from 11 s (20 atoms, 60 k-points, spin-polarised, light settings) to 42 s (40 atoms, 40 k-points, spin-polarised, light settings) on 16 vCPUs (Intel Xeon), summing to 5.8 min.", "r²SCAN relaxation (20 atoms, 120 k-points, 9 steps): 15 s on 16 vCPUs (AMD EPYC).", "r²SCAN single point with band energies, 3 runs (20 atoms, 168 k-points): from 14 s (bands at 15 k-points) to 29 s (bands at 221 k-points) on 16 vCPUs (Intel Xeon), summing to 60 s.", "r²SCAN single point with density of states (20 atoms, 75 k-points, 600-point k-mesh for the density of states): 29 s on 16 vCPUs (Intel Xeon).", "r²SCAN+SOC single point with density of states (20 atoms, 75 k-points, 600-point k-mesh for the density of states): 2.8 min on 16 vCPUs (AMD EPYC).", "r²SCAN+SOC single point with band energies (20 atoms, 75 k-points, bands at 11 k-points): 26 s on 16 vCPUs (Intel Xeon).", "Together these used 3.0 vCPU-hours."]}}